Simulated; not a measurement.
{"formula": "Ba2YBiO6", "space_group": "Fm-3m", "property": "large polarons", "method": {"name": "r²SCAN, by Fröhlich's model and Feynman's solution of it, from the band masses, the Born charges and the vibrations at Γ", "program": "dft", "known_error": "In our tests on six simple semiconductors and halides, the electrons' coupling lay within 20% of the value that follows from measurements in five (listed by Devreese, arXiv:cond-mat/0004497) and was half of it in CuCl (whose measured phonon we took from memory), and holes, edges of d or f bands and compounds of Pb, Bi or Po weren't tested."}, "notes": ["Spin–orbit coupling is left out. Where the edge is made of the p, d or f levels of Bi, it can change a mass severalfold, and the other values change with the mass.", "Masses are in electron masses, at the polar phonons' energy from each band edge, and α is the Fröhlich coupling. The model leaves out short-range forces, which can trap a carrier whatever its α.", "The remaining notes are on the crystal's structure and ground state.", "A real form can lie above another if it is made at high pressure or temperature. DFT can also misrank two forms, as r²SCAN puts rutile above anatase, and hcp Co above bcc.", "The gap in r²SCAN is typically 20 to 30% too narrow, by our tests."], "caution": "Some of these results are doubtful; see the notes after them.", "values": {"electron_frohlich_coupling": null, "electron_polaron_binding_meV": null, "electron_polaron_mass_m_e": null, "hole_frohlich_coupling": null, "hole_polaron_binding_meV": null, "hole_polaron_mass_m_e": null, "mean_longitudinal_polar_phonon_meV": null}, "structure": {"cell": {"a": 8.604}, "sites": [["Ba", "8c", 0.25, 0.25, 0.25], ["Y", "4a", 0, 0, 0], ["Bi", "4b", 0.5, 0.5, 0.5], ["O", "24e", 0.2571, 0, 0]], "relaxed_in": "r²SCAN", "starting_structure": "a measured one from the Crystallography Open Database"}, "ground_state": {"method": "r²SCAN", "program": "dft", "energy_above_hull_meV_per_atom": 7, "magnetic_order": "none"}, "notes_on_the_results": {"notes": ["A vibration at Γ is imaginary, at 103i cm⁻¹, so the crystal would distort. That vibration's kinetic energy is 100% O.", "ε∞ is 4.31. What follows is for the undistorted crystal, and leaves out any vibration that stays imaginary with the long wave's own field. By the others, 1/ε∞ − 1/ε₀, as a mean over directions, is 0.203. The longitudinal polar modes that screen most lie between 15 and 84 meV. One mean stands for them only roughly. Of all this, only ε∞ counts as a value.", "Electrons, at X: the conductivity mass is 0.50, and α uses ⟨√m⟩² = 0.50. Summed over the polar modes, α is 2.51, and with a mean phonon of 48 meV the length √(ħ/2mω) is 12.6 Å. The polaron is bound by 125 meV, and its mass is 0.82. None of these numbers for the electrons counts as a value, since the crystal would distort, and since in r²SCAN another valley at Γ, or a flat stretch of the band, lies within 0.05 eV of their edge, and the model leaves that out.", "Holes, at Γ: the conductivity mass is 2.0, and α uses ⟨√m⟩² = 2.0, over 3 bands. Summed over the polar modes, α is 5.03, and with a mean phonon of 48 meV the length √(ħ/2mω) is 6.3 Å. The polaron is bound by 261 meV, and its mass is 9.5. The bands' mixing, which is left out, would make the polaron heavier. By direction and band, the masses run from about 0.94 to 16 or more, so one mass stands for them only roughly. None of these numbers for the holes counts as a value, since the crystal would distort.", "The remaining notes are on the crystal's structure and ground state.", "The crystal lies 7 meV per atom above another structure of this formula, one built by analogy with a form of Ba₂TbBiO₆, in space group C2/m."]}, "run_times": {"this_property": ["r²SCAN DFPT Γ-point phonons, permittivity and Born charges with their ground state (10 atoms, 5×5×5 k-mesh, 5×5×5 k-mesh for the density and further k-points of its own for the field's response): 21 s on 16 vCPUs (AMD EPYC).", "r²SCAN single point with band energies, 4 runs (10 atoms, 4×4×4 k-mesh): from 5 s (bands at 2 k-points) to 9 s (bands at 49 k-points) on 4 vCPUs (AMD EPYC), summing to 29 s.", "Together these used 7.5 vCPU-minutes."]}}